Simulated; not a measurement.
{"material": "amorphous Hf₅₆Zr₃₃La₁₁ oxide", "family": "amorphous high-κ oxides", "design": {"base": "Hf", "second": "Zr", "second_percent": 33, "third": "La", "third_percent": 11, "fourth": null, "fourth_percent": 0, "nitrogen": 0}, "nominal_atomic_percent": {"Hf": 19.02, "La": 3.74, "O": 66.04, "Zr": 11.21}, "method": "One cell of this glass, which learned potentials quenched from the melt and DFT then relaxed. One cell's values scatter about the glass's. Springs kept the hot anions from pairing. So fast a quench leaves more disorder than a real glass has, and the composition may really crystallise or unmix. VASP then calculated the cells in r²SCAN+rVV10 at one k-point, without spin. A cell counts as relaxed if no force is over 0.15 eV/Å. A learned potential proposes how the ions follow a strain or a field, and directions in which it slides are pinned. That can leave one cell's modulus a fifth too high. The moduli are Voigt's averages, an upper bound. Neighbours are counted within 1.32 times the cation's usual distance to its three nearest anions, and their means are over the cations. The mean bond length averages each kind of bond's median. The formation energy is from the elements' crystals and molecules, whose runs had their own cutoff and k-meshes, with no correction. The electrons' responses are plain r²SCAN's. The spectrum is of independent electrons on a finer mesh, with the empty bands raised by HSE06's shift. Tauc's line is fitted where α is 30,000 to 200,000 per cm, and no gap is given where it ends well below the cells' lowest transitions. The index is at 633 nm, from ε∞ in a finite field, with that spectrum's dispersion.", "check_against_measurements": {"summary": "Against measurements on dense films and bulk glasses of oxides and oxynitrides, this method's mean error, and its root-mean-square error in a change, were: density 1% low and 5% (45 cases); Young's modulus 18% low and 21% (29 cases); index 1% high and 3% (34 cases); dielectric constant κ 3% low and 37% (76 cases); Tauc gap 13% low and 23% (31 cases, and 1 with no value). Over amorphous materials of all sorts, they were 1% high and 2% for 50 bond lengths, and 1% high and 13% for 53 coordination numbers. No formation energy or thermal conductivity was compared.", "properties": {"density": {"bar": "met", "least_change_taken_as_resolved": "12%"}, "Young's modulus": {"bar": "missed, with an error in a change of 21% (23% among films), against a bar of 11% and 64% for predicting no change", "least_change_taken_as_resolved": "26%"}, "refractive index": {"bar": "missed, with an error in a change of 4.1% among films, against a bar of 3.5% and 19% for predicting no change", "least_change_taken_as_resolved": "7%"}, "dielectric constant κ": {"bar": "missed, with an error in a change of 37% (45% among films), against a bar of 15% and 90% for predicting no change", "least_change_taken_as_resolved": "57%"}, "Tauc gap": {"bar": "missed, with an error in a change of 23%, against a bar of 9% and 39% for predicting no change", "least_change_taken_as_resolved": "26%"}, "mean bond length": {"bar": "missed, with an error in a change of 2.7% among films, against a bar of 2% and 22% for predicting no change", "least_change_taken_as_resolved": "4%"}, "mean coordination number": {"bar": "missed, with an error in a change of 13% (15% among films), against a bar of 10% and 69% for predicting no change", "least_change_taken_as_resolved": "17%"}}}, "known_limit": "In the comparison with measurements, five of nine films with much La or Zr had a calculated κ of 1.6 to 1.8 times the measured one, though two of LaLuO₃ had a third too little. So a rise in κ that comes from adding either may not be real.", "atoms_in_the_cell": {"Hf": 19, "La": 4, "O": 66, "Zr": 11}, "density_g_per_cm3": 7.953, "youngs_modulus_gpa": 149.727, "mean_coordination": 6.735, "mean_bond_length_angstrom": 2.177, "formation_energy_ev_per_atom": -3.727, "static_dielectric_constant": 22.999, "refractive_index": 2.14, "tauc_gap_ev": 5.261, "bulk_modulus_gpa": 130.413, "shear_modulus_gpa": 57.207, "electronic_dielectric_constant": 4.439, "hse06_gap_between_levels_at_gamma_ev": 5.175, "failures": [], "structure_from_the_learned_potential": {"cubic_cell_side_angstrom": 10.79, "positions_angstrom": {"Hf": [[9.279, 7.456, 10.397], [4.626, 4.124, 2.405], [3.845, 7.234, 1.384], [6.667, 5.002, 4.841], [6.061, 1.336, 3.334], [10.219, 4.611, 5.027], [3.188, 4.002, 10.06], [6.661, 9.463, 0.52], [3.609, 1.101, 1.07], [5.532, 10.749, 6.293], [8.808, 1.724, 5.268], [0.104, 9.894, 4.993], [0.555, 9.666, 8.384], [5.034, 3.795, 7.296], [6.483, 1.819, 10.437], [1.16, 9.699, 1.273], [7.066, 6.311, 1.812], [6.525, 5.601, 9.664], [8.682, 3.462, 1.745]], "La": [[2.395, 2.516, 4.831], [2.692, 6.417, 5.063], [0.797, 5.201, 1.796], [8.1, 7.319, 6.936]], "O": [[0.394, 6.204, 3.933], [4.623, 10.27, 8.248], [9.29, 0.079, 4.194], [1.414, 4.592, 5.787], [10.742, 0.651, 1.368], [7.189, 7.398, 10.743], [4.444, 8.73, 6.057], [10.22, 10.415, 6.815], [6.311, 6.937, 5.466], [2.909, 10.141, 2.117], [5.449, 5.982, 3.25], [9.285, 6.676, 1.631], [6.965, 10.645, 2.135], [8.138, 1.976, 3.124], [1.838, 7.689, 1.365], [9.321, 8.626, 8.619], [4.502, 4.859, 5.763], [10.025, 4.978, 7.118], [7.562, 7.851, 3.215], [6.915, 3.403, 9.2], [8.68, 6.002, 4.909], [1.788, 2.697, 9.394], [1.781, 8.773, 5.127], [7.687, 4.807, 0.486], [7.199, 9.685, 6.901], [8.288, 3.645, 5.505], [7.589, 4.734, 2.973], [3.617, 0.623, 5.794], [2.745, 5.629, 0.4], [1.992, 5.26, 8.733], [5.577, 8.214, 1.729], [5.858, 7.241, 8.444], [8.376, 5.969, 8.955], [5.795, 2.517, 1.447], [10.149, 3.041, 8.796], [8.704, 9.34, 0.712], [4.345, 2.187, 9.886], [5.327, 1.785, 7.351], [2.925, 4.757, 3.27], [2.007, 0.487, 10.763], [5.163, 0.107, 0.364], [10.177, 3.813, 3.182], [0.039, 6.208, 10.37], [1.807, 0.228, 7.858], [5.241, 5.565, 0.824], [10.171, 0.276, 9.355], [3.131, 3.171, 1.153], [2.986, 2.991, 7.225], [2.084, 8.113, 8.132], [9.731, 8.3, 5.377], [10.668, 2.563, 5.703], [0.543, 8.785, 10.284], [7.147, 0.002, 9.668], [6.796, 4.811, 7.047], [6.784, 1.166, 5.205], [3.975, 1.491, 3.085], [10.584, 9.193, 2.817], [10.475, 3.452, 0.696], [8.35, 1.679, 7.306], [5.607, 3.331, 3.989], [1.476, 0.447, 4.224], [4.673, 4.826, 8.972], [3.761, 7.94, 10.254], [3.691, 7.929, 3.454], [8.359, 1.792, 0.524], [5.345, 10.183, 4.174]], "Zr": [[0.157, 1.833, 10.393], [4.261, 8.348, 8.118], [9.007, 0.084, 2.163], [8.482, 10.623, 8.166], [3.416, 1.22, 8.248], [1.783, 7.046, 9.915], [5.678, 8.115, 4.039], [0.944, 3.887, 7.73], [9.544, 7.426, 3.592], [8.505, 3.736, 7.798], [3.14, 10.016, 4.273]]}}, "structure_relaxed_by_dft": {"cubic_cell_side_angstrom": 10.784, "positions_angstrom": {"Hf": [[9.273, 7.443, 10.388], [4.636, 4.121, 2.398], [3.84, 7.23, 1.384], [6.657, 5.004, 4.842], [6.062, 1.338, 3.33], [10.212, 4.632, 5.03], [3.177, 3.988, 10.042], [6.651, 9.455, 0.515], [3.596, 1.094, 1.075], [5.552, 10.753, 6.294], [8.801, 1.746, 5.252], [0.102, 9.901, 4.985], [0.559, 9.628, 8.368], [5.03, 3.792, 7.289], [6.462, 1.808, 10.425], [1.155, 9.689, 1.27], [7.064, 6.316, 1.81], [6.515, 5.596, 9.662], [8.674, 3.468, 1.74]], "La": [[2.412, 2.529, 4.82], [2.686, 6.418, 5.06], [0.802, 5.192, 1.8], [8.102, 7.302, 6.931]], "O": [[0.391, 6.204, 3.936], [4.636, 10.266, 8.242], [9.292, 0.098, 4.188], [1.415, 4.604, 5.793], [10.736, 0.652, 1.376], [7.183, 7.395, 10.737], [4.439, 8.744, 6.034], [10.225, 10.405, 6.812], [6.305, 6.944, 5.461], [2.894, 10.143, 2.13], [5.436, 5.982, 3.247], [9.279, 6.656, 1.627], [6.954, 10.641, 2.127], [8.126, 1.981, 3.117], [1.835, 7.682, 1.36], [9.322, 8.62, 8.615], [4.506, 4.866, 5.753], [10.008, 4.979, 7.12], [7.555, 7.856, 3.206], [6.904, 3.403, 9.197], [8.658, 6.007, 4.887], [1.784, 2.668, 9.375], [1.779, 8.776, 5.134], [7.687, 4.808, 0.48], [7.203, 9.68, 6.904], [8.279, 3.657, 5.491], [7.559, 4.725, 2.962], [3.624, 0.637, 5.82], [2.753, 5.623, 0.401], [1.986, 5.239, 8.734], [5.579, 8.199, 1.732], [5.849, 7.234, 8.434], [8.368, 5.975, 8.955], [5.773, 2.508, 1.446], [10.13, 3.038, 8.809], [8.697, 9.332, 0.705], [4.345, 2.182, 9.876], [5.354, 1.786, 7.35], [2.918, 4.74, 3.26], [1.998, 0.472, 10.76], [5.153, 0.099, 0.367], [10.155, 3.803, 3.203], [0.038, 6.198, 10.352], [1.821, 0.194, 7.856], [5.243, 5.557, 0.82], [10.182, 0.268, 9.345], [3.128, 3.163, 1.144], [3.004, 3.006, 7.232], [2.082, 8.086, 8.117], [9.729, 8.299, 5.368], [10.669, 2.584, 5.75], [0.548, 8.775, 10.274], [7.146, 0.009, 9.668], [6.793, 4.81, 7.041], [6.799, 1.17, 5.199], [3.971, 1.491, 3.09], [10.575, 9.192, 2.814], [10.484, 3.443, 0.715], [8.358, 1.674, 7.294], [5.6, 3.328, 3.994], [1.478, 0.462, 4.235], [4.669, 4.815, 8.972], [3.764, 7.946, 10.248], [3.685, 7.935, 3.444], [8.342, 1.799, 0.527], [5.349, 10.197, 4.178]], "Zr": [[0.156, 1.822, 10.392], [4.256, 8.343, 8.109], [8.997, 0.083, 2.156], [8.492, 10.619, 8.169], [3.419, 1.204, 8.226], [1.787, 7.026, 9.906], [5.67, 8.121, 4.036], [0.929, 3.86, 7.716], [9.534, 7.43, 3.582], [8.497, 3.725, 7.804], [3.143, 10.017, 4.292]]}}, "run_times": ["melt and quench on the learned potential PET-MAD-S 1.6 (with VASP's single points, to correct its pressure), 6 runs (98 to 100 atoms): 7,110 to 9,488 s each on 4 vCPUs (AMD EPYC).", "r²SCAN+rVV10 relaxation in VASP, 6 runs (98 to 100 atoms): 499 to 4,974 s each on 16 vCPUs (AMD EPYC, Intel Xeon).", "r²SCAN response to a field in VASP, 4 runs (100 atoms): 1,990 to 4,044 s each on 16 vCPUs (AMD EPYC).", "r²SCAN+rVV10 force constants in VASP, 4 runs (100 atoms): 772 to 1,202 s each on 16 vCPUs (AMD EPYC).", "r²SCAN+rVV10 elastic constants in VASP, 6 runs (98 to 100 atoms): 1,135 to 3,195 s each on 16 vCPUs (AMD EPYC, Intel Xeon).", "HSE06 levels in VASP, 4 runs (100 atoms): 227 to 382 s each on 16 vCPUs (AMD EPYC, Intel Xeon).", "r²SCAN optical spectrum in VASP, 4 runs (100 atoms): 720 to 1,293 s each on 16 vCPUs (AMD EPYC, Intel Xeon)."]}